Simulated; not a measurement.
{"formula": "Mg6GaO8", "space_group": "Fm-3m", "property": "magnetocrystalline anisotropy and orbital moments", "method": {"name": "r²SCAN with spin–orbit coupling, by second variation with a local stand-in for r²SCAN's exchange–correlation kernel in the spins' response", "program": "dft", "known_error": "On 20 ferromagnetic metals in our tests, given their measured structures and orders, it had the measured easy direction for 15 and the anisotropy constant within a factor of two for 10, but another order can reverse its sign."}, "notes": ["These values belong to the calculated collinear order, which may well not be the real one, and another order would have others.", "The finest k-mesh has 343 points, with 90 empty bands and a smearing of 0.1 eV.", "By its cubic symmetry the crystal has no anisotropy of second order.", "An element's sites are numbered as they come in the structure.", "The remaining notes are on the crystal's structure and ground state.", "Without a U, r²SCAN can turn an insulating oxide or halide with moments into a metal.", "r²SCAN can give a metal moments that are too large, or that the real one lacks, and can choose the wrong order."], "values": {"anisotropy_constant_MJ_per_m3": null}, "structure": {"cell": {"a": 8.4}, "sites": [["Mg", "24d", 0, 0.25, 0.25], ["Ga", "4a", 0, 0, 0], ["O", "8c", 0.25, 0.25, 0.25], ["O", "24e", 0.2342, 0, 0]], "relaxed_in": "r²SCAN", "starting_structure": "a calculated one from the Alexandria database"}, "ground_state": {"method": "r²SCAN", "program": "dft", "energy_above_hull_meV_per_atom": 106, "magnetic_order": "ferromagnetic"}, "notes_on_the_results": {"notes": ["None of the figures below is given as a value, since it is an oxide or a halide that comes out as a metal, which is often false and then spoils the anisotropy.", "Spin–orbit coupling is added to the collinear state by second variation. In r²SCAN the spin moments within atomic spheres are O2 0.16 μB. The net spin moment gives μ₀M = 0.08 T.", "Orbital moments within atomic spheres are all under 0.002 μB.", "The remaining notes are on the crystal's structure and ground state.", "The ground state's Fermi level lies about 0.3 eV below a gap of about 5.1 eV, with 1 hole between them for every 15 atoms."]}, "run_times": {"this_property": ["r²SCAN single point with force-theorem magnetic anisotropy (15 atoms, 7×7×7 k-mesh, spin-polarised): 25 s on 4 vCPUs (AMD EPYC)."]}}